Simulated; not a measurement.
{"formula": "AgIn2F7", "space_group": "R-3m", "property": "relaxed structure and formation energy", "method": {"name": "r²SCAN", "program": "dft", "known_error": "On oxides and halides in our tests, it missed measured formation enthalpies by 0.07 eV per atom and volumes by 1% on average. Its competing phases and elements may have used any of our builds. Put on one zero, their energies agreed within 0.13 meV per atom in nine of ten, but about one magnetic run in fifty ended in another state."}, "notes": ["A learned potential took the relaxation's first steps, and DFT finished it. No distortion of lower symmetry was looked for, except any that an order of spins or orbitals brings, so the crystal may be unstable against one.", "The hull is built from a list of measured and predicted phases of these elements, in the same method. Most of those were relaxed by a learned potential and then loosely by DFT, which in a few left the potential's cell as it was.", "In our tests the cohesive energies of 22 transition metals missed by 0.4 eV per atom on average, and a compound carries its elements' errors in proportion.", "A label such as F1 counts that element's sites, in the structure's order.", "The formation energy is relative to fcc Ag, tetragonal In and F₂ molecules.", "Our list of phases has no other structure of this formula, so none was compared.", "r²SCAN puts Cu's and Ag's filled d levels too high, so such a compound's gap is typically 1 to 2 eV too narrow, and can close."], "values": {"formation_energy_eV_per_atom": -2.434, "energy_above_hull_meV_per_atom": 52, "cohesive_energy_eV_per_atom": 3.82, "band_gap_eV": 1.27, "gap_is_direct": true, "least_direct_gap_eV": 1.27, "density_g_per_cm3": 5.88, "volume_Å3_per_atom": 13.29, "magnetic_order": "none", "dimensions_of_bonding": 3, "is_polar": false, "nearest_neighbours_Å": {"In–F": 2.05, "Ag–F": 2.5}, "neighbours": {"Ag": "8 F (6 at 2.50 and 2 at 2.74 Å)", "In": "8 F (1 at 2.05, 1 at 2.06 and 6 at 2.25 Å) [distorted InF₈ cube]", "F1": "2 In at 2.06 Å (180° apart)", "F2": "3 In at 2.25 Å and 1 Ag at 2.74 Å", "F3": "3 In at 2.25 Å", "F4": "1 In at 2.05 Å and 3 Ag at 2.50 Å"}, "shortest_distances_of_other_pairs_Å": {"Ag–Ag": 3.81, "In–In": 3.81, "Ag–In": 3.91}, "lowest_mixture_of_other_formulas": [{"formula": "InF3", "space_group": "R-3c", "share_of_atoms": 0.6, "formation_energy_eV_per_atom": -2.804, "structure_is_from": "the Materials Project"}, {"formula": "Ag2InF5", "space_group": "Pnma", "share_of_atoms": 0.4, "formation_energy_eV_per_atom": -2.009, "structure_is_from": "Alexandria"}], "energy_above_that_mixture_meV_per_atom": 52}, "structure": {"cell": {"a": 3.807, "c": 31.764}, "sites": [["Ag", "3a", 0, 0, 0], ["In", "6c", 0, 0, 0.435], ["F", "3b", 0, 0, 0.5], ["F", "6c", 0, 0, 0.0862], ["F", "6c", 0, 0, 0.2164], ["F", "6c", 0, 0, 0.3705]], "relaxed_in": "r²SCAN", "before_relaxation": {"source": "a calculated one from the Alexandria database", "space_group": "R-3m", "cell": {"a": 3.875, "c": 32.312}, "sites": [["Ag", "3a", 0, 0, 0], ["In", "6c", 0, 0, 0.4352], ["F", "3b", 0, 0, 0.5], ["F", "6c", 0, 0, 0.0867], ["F", "6c", 0, 0, 0.2165], ["F", "6c", 0, 0, 0.3708]]}}, "notes_on_the_results": {"notes": ["Through its 8 F, Ag shares edges with 6 Ag and 6 In. Through its 8 F, In shares edges with 3 Ag and 6 In, and a corner with 1 In.", "No lower state came from starting with parallel or opposed spins.", "The band gap is direct, at Γ. The valence bands are as high at the zone-boundary point k = (0, 0, 1.5), to within 0.01 eV. Here k is in the reciprocal axes of the conventional cell."]}, "run_times": {"relaxation_and_ground_state": ["The learned potential PET-MAD, first guess at the structure, which DFT may not use (10 atoms): 11 s on 4 vCPUs (AMD EPYC).", "r²SCAN single point, 3 runs: from 4 s (10 atoms, 64 k-points, light settings) to 12 s (20 atoms, 32 k-points, spin-polarised, light settings) on 4 vCPUs (AMD EPYC), summing to 26 s.", "r²SCAN relaxation (10 atoms, 100 k-points, 7 steps): 11 s on 4 vCPUs (AMD EPYC).", "r²SCAN relaxation (10 atoms, 432 k-points, 2 steps): 6 s on 16 vCPUs (AMD EPYC).", "r²SCAN single point with band energies, 2 runs (10 atoms, 100 k-points): 6 s (bands at 13 k-points) and 9 s (bands at 60 k-points) on 4 vCPUs (AMD EPYC).", "Together these used 5.8 vCPU-minutes."]}}